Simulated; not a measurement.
{"formula": "C3H4KN7O", "space_group": "P2_1", "property": "surface energy and band edges", "of": {"face": "(1 2 -1)", "terminations": ["H, with KHO (out of KH2O) at 0.89 Å, 2 N (out of 3 N) at 1.25 Å, HNO at 1.41 Å, CN2 at 1.55 Å, CH at 1.71 Å, KHN (out of KCHN2) at 1.82 Å, CN at 2.14 Å, half a plane of H at 2.46 Å and 2 N at 2.72 Å beneath it as cut", "half a plane of H, with CN (out of KCHN2) at 0.52 Å, N (out of 3 N) at 1.12 Å, CN at 1.35 Å, H (out of KH2O) at 1.54 Å, CN at 1.71 Å, N at 1.88 Å and 2 N at 2.64 Å beneath it as cut"]}, "method": {"name": "r²SCAN+rVV10 on a slab", "program": "dft"}, "notes": ["The cut isn't flat, but goes round some atoms.", "The cut breaks 7.0 K–N (2.86 to 3.21 Å) and 1.7 K–O (2.81 Å) bonds per nm², besides 1.7 H···N (1.90 Å) hydrogen bonds, for the two new faces together.", "The slab's two sides differ, so its energy and stress are their means, and any pair of numbers is in the order of the terminations.", "The slab is bare and stoichiometric. A learned potential (PET-OMat) chose its cut.", "The remaining notes are on the crystal's structure and ground state.", "The gap in r²SCAN+rVV10 is typically 20 to 30% too narrow, by our tests."], "caution": "Some of these results are doubtful; see the notes after them.", "structure": {"cell": {"a": 3.61, "b": 12.369, "c": 7.589, "beta": 94.21}, "sites": [["K", "2a", 0.0134, 0, 0.165], ["C", "2a", 0.2068, 0.7942, 0.8429], ["C", "2a", 0.3597, 0.142, 0.8106], ["C", "2a", 0.3934, 0.7506, 0.0027], ["O", "2a", 0.4762, 0.5459, 0.5735], ["N", "2a", 0.038, 0.3092, 0.4167], ["N", "2a", 0.0788, 0.4017, 0.3354], ["N", "2a", 0.0725, 0.895, 0.8292], ["N", "2a", 0.1398, 0.739, 0.6923], ["N", "2a", 0.3669, 0.2399, 0.738], ["N", "2a", 0.4906, 0.6449, 0.024], ["N", "2a", 0.4778, 0.8116, 0.1445], ["H", "2a", 0.2544, 0.2661, 0.6133], ["H", "2a", 0.2491, 0.0714, 0.7418], ["H", "2a", 0.3308, 0.5062, 0.4805], ["H", "2a", 0.3495, 0.6145, 0.5917]], "relaxed_in": "r²SCAN+rVV10", "starting_structure": "a measured one from the Crystallography Open Database", "slab": {"atoms": 192, "thickness_A": 17.7, "surface_cell": {"a": 8.16, "b": 14.32, "gamma": 100.9}}}, "values": {"mean_surface_energy_J_per_m2": null, "ionisation_energy_eV": null, "electron_affinity_eV": null}, "ground_state": {"method": "r²SCAN+rVV10", "program": "dft", "energy_above_hull_meV_per_atom": 187, "magnetic_order": "none"}, "notes_on_the_results": {"notes": ["As cut, the slab has an electric field inside, from a polar cut or from charge that passes between its sides, and it wasn't relaxed. Another termination of this face needn't have one. Such a field tilts a slab's levels, and makes its energy depend on its thickness. So its figures are unreliable, and none is given as a value."], "on_the_method": {"known_error": "None applies, since it gives no value."}}, "run_times": {"this_property": ["The learned potential PET-OMat, first guess at the structure, which DFT may not use (32 atoms): 16 s on 4 vCPUs (AMD EPYC).", "The learned potential PET-OMat, screening and relaxations of candidate slabs, 5 runs (at most 128 atoms): from 5.5 min (1 face) to 21 min (13 faces) on 16 vCPUs, summing to 46 min.", "r²SCAN+rVV10 single point, 28 runs: from 10 s (32 atoms, 54 k-points) to 13 min (192 atoms, 35 k-points, cell with vacuum) on 16 vCPUs, summing to 55 min.", "r²SCAN+rVV10 relaxation in a fixed cell, 10 runs (cell with vacuum): from 93 s (64 atoms, 10 k-points, 13 steps) to 7.4 min (192 atoms, 6 k-points, 8 steps) on 16 vCPUs, summing to 32 min.", "r²SCAN+rVV10 single point with band energies, 5 runs (cell with vacuum): from 46 s (96 atoms, 12 k-points, bands at 21 k-points) to 5.8 min (192 atoms, 6 k-points, bands at 14 k-points) on 16 vCPUs (Intel Xeon), summing to 17 min.", "r²SCAN+rVV10 single point with band energies, 2 runs (32 atoms, bands at 1 k-point): 26 s (20 k-points) and 29 s (24 k-points) on 4 vCPUs (Intel Xeon).", "HSE06 single point with band energies (32 atoms, 20 k-points, bands at 2 k-points): 34 s on 16 vCPUs (AMD EPYC).", "HSE06 single point, 5 runs (cell with vacuum): from 59 s (64 atoms, 4 k-points) to 2.3 min (128 atoms, 2 k-points) on 16 vCPUs, summing to 8.2 min.", "Together these used 42 vCPU-hours.", "These runs were for 9 cuts of its faces together."]}}